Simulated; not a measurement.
{"guest": "Sn", "face": "IrAl(110)", "about": "Sn in place of Al, from the face inwards. That bears on whether it gathers at the face of a growing film of IrAl, or is buried in it. The face was cut from the crystal with a = 3.01 Å, with Al and Ir outermost.", "method": "Plane-wave PAW DFT in VASP 6.6.1, with its usual datasets at 450 eV. rev-vdW-DF2 made the structures, from the proposals of the learned potential PET-MAD. RPBE, BEEF-vdW and r²SCAN+rVV10 are single points on those, with all lengths scaled to each one's own lattice. The face is an ideal one, in a small cell with no other defect, and energies are electronic unless they say otherwise. The slab is Al24Ir24, 10.8 Å thick with its lowest 16 atoms held, in a cell of 0.51 nm² by 24.1 Å. Its k-mesh is 3×3 for structures and 5×5 for energies, which are extrapolated from a Gaussian smearing of 0.2 eV, and have a dipole correction. The slab's runs have no spin, and each state was tested for a magnet from one start in rev-vdW-DF2. Against rev-vdW-DF2's, lengths are +0.8% in RPBE, +0.5% in BEEF-vdW, -0.5% in r²SCAN+rVV10. The guest is counted from solid α-Sn, and the atom that it replaces from solid Al, which needn't be in equilibrium with this compound.", "search": "One Al atom was replaced in each of 3 of its planes. At each site, PET-MAD relaxed 32 starts up to 1.5 Å off the site, and DFT the lowest one or two that stayed within 2.4 Å of it and left the other atoms on theirs. Any structure in which whole planes of the film had slid was set aside, even if lower, since these values are for the unfaulted film. The guest may be lower between the atoms, on top of the face, or where a neighbour has filled the site, none of which is sought here, and nor is any barrier.", "known_errors": ["Our check against measurements, mostly quoted ones, had only lone atoms in pure metals, with no halogen and only two on a lattice site. It added the interstitials' zero-point energies. For the deepest H's energy against the enthalpy of solution in the bulk, in 14 cases (H), rev-vdW-DF2 was off by a mean 0.11 eV (24% of their mean size), and by 21% in the changes between them, which met our mark. The first figure is 42% in RPBE, 52% in BEEF-vdW and 23% in r²SCAN+rVV10. For the face's state against the deepest, beside the enthalpy of segregation, in 15 cases (C, S, Si and H), rev-vdW-DF2 was off by a mean 0.29 eV (23% of their mean size), and by 56% in the changes between them, which missed our mark. The first figure is 25% in RPBE, 25% in BEEF-vdW and 30% in r²SCAN+rVV10. Those on a lattice site were off by 0.70 eV (50%) and 0.75 eV (79%), against measurements that we had marked beforehand as weak.", "In random samples, the differences between a case's states and tops moved by a mean 0.01 eV (1% of their mean size) and at most 0.10 eV, in 174 cases, with two more k-points each way in rev-vdW-DF2. Lone atoms' formation energies then moved by a mean 0.01 eV (1% of their mean size) and at most 0.14 eV, in 171 cases. The Bader charges' grid wasn't tested.", "Our DFT code, a second code with its own datasets, differed on the energies between states and tops by a mean 0.02 eV (1% of their mean size) and at most 0.14 eV, in 122 cases, and in r²SCAN+rVV10 by a mean 0.02 eV (1% of their mean size) and at most 0.15 eV, in 122 cases. It didn't repeat the formation energies.", "On lattice sites, a larger slab moved those differences in rev-vdW-DF2 by a mean 0.11 eV (13% of their mean size) and at most 0.53 eV, in 18 cases, and the formation energies by a mean 0.09 eV (5% of their mean size) and at most 0.59 eV, in 20 cases.", "Between the atoms, a larger slab moved those differences in rev-vdW-DF2 by a mean 0.08 eV (4% of their mean size) and at most 0.37 eV, in 9 cases, and the formation energies by a mean 0.05 eV (4% of their mean size) and at most 0.20 eV, in 9 cases.", "With three times the starts, on the same potential, 1 of 119 states and 1 of 15 tops were new or over 0.05 eV lower."], "sites": [{"site_under_the_outermost_atoms_Å": 0.0, "the_guest_lies": "in the site", "formation_energy_eV": {"rev-vdW-DF2": 0.2, "RPBE": 0.25, "BEEF-vdW": 0.2, "r²SCAN+rVV10": 0.22, "range": "0.05 eV, 23% of their mean size", "signs": "agree"}, "energy_over_that_at_4.4_Å_eV": {"rev-vdW-DF2": -2.66, "RPBE": -2.65, "BEEF-vdW": -2.69, "r²SCAN+rVV10": -2.82, "range": "0.17 eV, 6% of their mean size", "signs": "agree"}, "in_rev-vdW-DF2": {"move_off_the_site_Å": 0.55, "height_over_the_clean_face's_outermost_atoms_Å": 0.55, "nearest_neighbours_Å": {"Ir": [2.74, 2.74, 2.74, 2.74, 3.26, 3.26], "Al": [3.1, 3.1]}, "bader_charge_e": 0.57, "largest_move_of_a_film_atom_Å": 0.07, "it_and_its_neighbours_Å": "Sn 0.00 0.00 0.55; Ir 0.02 2.62 -0.25; Ir -2.46 -0.89 -0.25; Ir 2.46 0.89 -0.25; Ir -0.02 -2.62 -0.25; Al 2.48 -1.76 -0.06; Al -2.48 1.76 -0.06; Ir -1.23 0.87 -2.34; Ir 1.23 -0.87 -2.34"}}, {"site_under_the_outermost_atoms_Å": 2.2, "the_guest_lies": "in the site", "formation_energy_eV": {"rev-vdW-DF2": 2.47, "RPBE": 2.53, "BEEF-vdW": 2.52, "r²SCAN+rVV10": 2.64, "range": "0.17 eV, 7% of their mean size", "signs": "agree"}, "energy_over_that_at_4.4_Å_eV": {"rev-vdW-DF2": -0.38, "RPBE": -0.37, "BEEF-vdW": -0.37, "r²SCAN+rVV10": -0.4, "range": "0.03 eV, 8% of their mean size", "signs": "agree"}, "in_rev-vdW-DF2": {"move_off_the_site_Å": 0.08, "height_over_the_clean_face's_outermost_atoms_Å": -2.16, "nearest_neighbours_Å": {"Ir": [2.59, 2.59, 2.66, 2.66, 2.66, 2.66, 2.74, 2.74], "Al": [3.01, 3.01, 3.1, 3.1, 3.15, 3.16]}, "bader_charge_e": 0.95, "largest_move_of_a_film_atom_Å": 0.16, "it_and_its_neighbours_Å": "Sn 0.00 0.00 -2.16; Ir -1.28 0.91 -0.11; Ir 1.28 -0.91 -0.11; Ir 0.00 -2.65 -2.32; Ir 2.50 0.88 -2.32; Ir -2.50 -0.88 -2.32; Ir 0.00 2.65 -2.32; Ir 1.24 -0.88 -4.44; Ir -1.24 0.88 -4.44; Al -2.46 1.74 -2.18; Al 2.46 -1.74 -2.18; Al -1.24 -1.76 -4.39; Al 1.24 1.76 -4.39; Al 1.24 1.75 0.15; Al -1.24 -1.75 0.16"}}, {"site_under_the_outermost_atoms_Å": 4.4, "the_guest_lies": "in the site", "formation_energy_eV": {"rev-vdW-DF2": 2.85, "RPBE": 2.9, "BEEF-vdW": 2.89, "r²SCAN+rVV10": 3.04, "range": "0.19 eV, 7% of their mean size", "signs": "agree"}, "in_rev-vdW-DF2": {"move_off_the_site_Å": 0.05, "height_over_the_clean_face's_outermost_atoms_Å": -4.34, "nearest_neighbours_Å": {"Ir": [2.62, 2.62, 2.65, 2.65, 2.65, 2.65, 2.68, 2.68], "Al": [3.02, 3.02, 3.08, 3.08, 3.08, 3.09]}, "bader_charge_e": 0.95, "largest_move_of_a_film_atom_Å": 0.13, "it_and_its_neighbours_Å": "Sn 0.00 0.00 -4.34; Ir 1.26 -0.89 -2.22; Ir -1.26 0.89 -2.22; Ir 0.00 2.65 -4.39; Ir 2.50 0.88 -4.39; Ir 0.00 -2.65 -4.39; Ir -2.50 -0.88 -4.39; Ir -1.25 0.88 -6.55; Ir 1.25 -0.88 -6.55; Al -2.46 1.74 -4.34; Al 2.46 -1.74 -4.34; Al 1.24 1.75 -2.13; Al -1.24 -1.76 -2.13; Al -1.24 -1.76 -6.55; Al 1.24 1.76 -6.55"}}], "run_times": ["rev-vdW-DF2 single points on a crystal at several volumes in VASP, 3 runs (1 to 2 atoms): 364 to 444 s each on 16 vCPUs (AMD EPYC).", "RPBE single points on a crystal at several volumes in VASP, 3 runs (1 to 2 atoms): 19 to 39 s each on 16 vCPUs (AMD EPYC, Intel Xeon).", "BEEF-vdW single points on a crystal at several volumes in VASP, 3 runs (1 to 2 atoms): 347 to 438 s each on 16 vCPUs (AMD EPYC, Intel Xeon).", "r²SCAN+rVV10 single points on a crystal at several volumes in VASP, 3 runs (1 to 2 atoms): 100 to 303 s each on 16 vCPUs (AMD EPYC).", "a search with the learned potential PET-MAD, 4 runs (48 atoms): 30 to 67 s each on 16 vCPUs (AMD EPYC, Intel Xeon).", "rev-vdW-DF2 relaxation of a slab in VASP, with the learned potential PET-MAD choosing the steps, 5 runs (48 atoms): 261 to 588 s each on 16 vCPUs (AMD EPYC).", "rev-vdW-DF2 single point on a slab in VASP, with Bader's charges by critic2, 4 runs (48 atoms): 340 to 441 s each on 16 vCPUs (AMD EPYC).", "RPBE, BEEF-vdW and r²SCAN+rVV10 single points on a slab in VASP, 4 runs (48 atoms): 1,089 to 1,859 s each on 16 vCPUs (AMD EPYC).", "rev-vdW-DF2 test for spin in VASP, 4 runs (48 atoms): 702 to 958 s each on 16 vCPUs (AMD EPYC)."]}